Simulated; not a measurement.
{"formula": "Sc5NiAu4", "space_group": "P4/mmm", "property": "Bader charges", "method": {"name": "r²SCAN, with Bader's analysis of the density", "program": "our DFT code", "known_error": "In our tests on over 100 crystals, our DFT code's and VASP's mean charges of an element differed by 0.01 e in the median, and by about 0.3 e at most, in perchlorates, where our DFT code's match a calculation with all the electrons."}, "notes": ["Sites are numbered by element in the order of the structure's list, and are given only where an element's atoms differ by 0.05 e or more.", "A Bader charge is not an oxidation state: in a salt it's usually smaller, and in an alloy it also counts how the atoms share the space.", "Our own script averages the atoms' charges, and gives any maximum of the density on a bond between two like atoms of a non-metal or metalloid to those atoms.", "Electrons between the atoms, as in an electride, count as an atom's unless the density has a maximum there.", "The values leave out spin–orbit coupling."], "structure": {"cell": {"a": 3.327, "c": 16.838}, "sites": [["Sc", "1a", 0, 0, 0], ["Sc", "2g", 0, 0, 0.2055], ["Sc", "2g", 0, 0, 0.4108], ["Ni", "1d", 0.5, 0.5, 0.5], ["Au", "2h", 0.5, 0.5, 0.102], ["Au", "2h", 0.5, 0.5, 0.3087]], "relaxed_in": "r²SCAN", "starting_structure": "a calculated one from the Alexandria database"}, "values": {"mean_charges_e": {"Sc": 1.62, "Ni": -1.52, "Au": -1.65}, "charges_of_unlike_sites_e": {"Sc1": 1.66, "Sc2": 1.66, "Sc3": 1.57}, "mean_basin_volumes_Å3": {"Sc": 11.0, "Ni": 22.0, "Au": 27.4}}, "ground_state": {"method": "r²SCAN", "program": "our DFT code", "energy_above_hull_meV_per_atom": 15, "magnetic_order": "none"}, "run_times": {"this_property": ["Our DFT code, r²SCAN single point with Bader charges (10 atoms, 484 k-points): 32 s on 4 vCPUs (AMD EPYC)."]}}